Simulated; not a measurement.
{"formula": "LiBO2", "space_group": "P2_1/c", "property": "relaxed structure and ground state", "method": {"name": "optB88-vdW", "program": "VASP 6.6.1", "in_general": "The crystal is relaxed with density functional theory in VASP, a plane-wave PAW code, using optB88-vdW, a nonlocal van der Waals functional, with spin. DFT starts from a learned potential's guess (PET-MAD or PET-OMat) where that lies near the starting structure, and from the starting structure too where the guess goes far. A few collinear magnetic orders are tried wherever a moment survives, and the relaxation keeps the starting symmetry unless such an order lowers it. All this is at 0 K, for perfectly ordered crystals, without zero-point energy, spin–orbit coupling or a Hubbard U. VASP gives the energies, forces and stresses, and our own optimiser moves the atoms and the cell, with the stress corrected for the finite cutoff."}, "structure": {"cell": {"a": 5.852, "b": 4.385, "c": 6.39, "beta": 115.3}, "sites": [["Li", "4e", 0.0669, 0.2106, 0.1563], ["B", "4e", 0.3754, 0.676, 0.2279], ["O", "4e", 0.1447, 0.7234, 0.6838], ["O", "4e", 0.4145, 0.1441, 0.7414]], "relaxed_in": "optB88-vdW", "starting_structure": "a measured one from the Crystallography Open Database", "before_relaxation": {"space_group": "P2_1/c", "cell": {"a": 5.838, "b": 4.348, "c": 6.449, "beta": 115.12}, "sites": [["Li", "4e", 0.0678, 0.2131, 0.1563], ["B", "4e", 0.3767, 0.6735, 0.228], ["O", "4e", 0.1452, 0.7259, 0.6831], ["O", "4e", 0.4154, 0.145, 0.7408]]}}, "values": {"volume_Å3_per_atom": 9.26, "density_g_per_cm3": 2.23, "formation_energy_eV_per_atom": -2.589, "band_gap_eV": 5.69, "least_direct_gap_eV": 5.69, "magnetic_order": "none"}, "measured": ["Measured at an unlisted temperature: a = 5.838 Å, b = 4.348 Å, c = 6.449 Å and β = 115.12° (Zachariasen, Acta Crystallographica 17, 749, 1964; COD 2310701). The relaxed volume is the same. In the measured cell, the relaxed fractional coordinates put every atom within 0.02 Å of its measured place."], "notes_on_the_results": {"notes": ["Relaxed LiBO₂: space group P2_1/c, 16 atoms in the primitive cell, 9.26 Å³ per atom, 2.23 g/cm³", "Neighbours: Li has 5 O (4 at 1.93 to 1.99 and 1 at 2.52 Å). B has 3 O (1 at 1.33, 1 at 1.40 and 1 at 1.42 Å). O1 has 1 B at 1.33 Å and 4 Li (3 at 1.93 to 1.99 and 1 at 2.52 Å). O2 has 2 B at 1.40 and 1.42 Å (132° apart) and 1 Li at 1.97 Å. The shortest Li–Li distance is 2.58 Å and Li–B 2.63 Å.", "Formation energy: −2.589 eV per atom, from bcc Li (space group Im-3m), α-rhombohedral B (space group R-3m) and O₂ molecules.", "Magnetism: no moments survive from a start with parallel spins.", "Band gap (optB88-vdW): 5.69 eV, direct, at Γ."]}, "run_times": {"this_calculation": ["VASP, optB88-vdW single point, 2 runs (16 atoms): 34 s (36 k-points, spin-polarised, light settings) and 56 s (144 k-points) on 32 vCPUs (AMD EPYC).", "The learned potential PET-OMat, finite-difference Hessian to precondition DFT's relaxation (16 atoms): 9 s on 4 vCPUs (Intel Xeon).", "VASP, optB88-vdW relaxation (16 atoms, 36 k-points, 4 steps): 69 s on 32 vCPUs (AMD EPYC).", "VASP, optB88-vdW single point with band energies (16 atoms, 72 k-points, bands at 133 k-points): 67 s on 32 vCPUs (AMD EPYC).", "Together these used 2.0 vCPU-hours."]}}